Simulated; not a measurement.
{"formula": "Mn2PdAu", "space_group": "Pmmm", "property": "magnetic ground state among collinear orders", "method": {"name": "r²SCAN", "program": "dft", "known_error": "On metals of V to Ni other than oxides and halides in our tests, it told rightly whether a magnet has a net moment or is an antiferromagnet in 82 of 96, made strong magnets' net moments 14% too large on average, and gave moments to 13 of 22 that have no magnetic order. Its competing phases and elements may have used any of our builds. Put on one zero, their energies agreed within 0.13 meV per atom in nine of ten, but about one magnetic run in fifty ended in another state."}, "notes": ["The moments are spins alone, and a site's is that within a sphere whose radius is about 0.4 of its atom's shortest bond.", "The values with spin–orbit coupling rest on a further run, with no atom moved and the spins started along c. All the others leave it out.", "Plain r²SCAN's moments in the antiferromagnetic metals that we tested were about right where the measured ones are large, but 1 to 2 μB too high where those are about 2 μB or less. Plain r²SCAN also gives moments, small or large, to many metals that have no magnetic order.", "r²SCAN's large moments on Mn made several metals' volumes over 5% too large in our tests."], "caution": "Some of these results are doubtful; see the notes after them.", "values": {"magnetic_order": "antiferromagnetic", "kind_of_order_is_decided_in_this_method": true, "net_moment_μB_per_formula_unit": 0.0, "site_moments_μB": {"Mn": [4.14, -4.14]}, "with_spin_orbit": {"sizes_of_spin_moments_μB": {"Mn": 4.14}}, "without_it_on_the_same_k_points": {"sizes_of_spin_moments_μB": {"Mn": 4.14}}, "list_of_orders": [{"order": "the ground state's order (spins opposed in none of the Mn–Mn pairs at 3.08 Å, half at 3.15 Å and none at 3.29 Å)", "energy_meV_per_magnetic_atom": -59}, {"order": "spins opposed in all of the Mn–Mn pairs at 3.08 Å, none at 3.15 Å and all at 3.29 Å", "energy_meV_per_magnetic_atom": -54}, {"order": "spins opposed in all of the Mn–Mn pairs at 3.08 Å, all at 3.15 Å and all at 3.29 Å", "energy_meV_per_magnetic_atom": -37}, {"order": "spins opposed in all of the Mn–Mn pairs at 3.08 Å, half at 3.15 Å and none at 3.29 Å", "energy_meV_per_magnetic_atom": -36}, {"order": "parallel spins", "energy_meV_per_magnetic_atom": 0}]}, "structure": {"cell": {"a": 2.92, "b": 3.339, "c": 6.438}, "sites": [["Mn", "2q", 0, 0, 0.2385], ["Pd", "1f", 0.5, 0.5, 0], ["Au", "1h", 0.5, 0.5, 0.5]], "relaxed_in": "r²SCAN", "starting_structure": "a calculated one from the Alexandria database"}, "ground_state": {"method": "r²SCAN", "program": "dft", "energy_above_hull_meV_per_atom": 29}, "notes_on_the_results": {"notes": ["By their coarse meshes of k-points, the list's energies can be several meV off.", "The crystal's relaxation began in space group P4/mmm with 4 atoms in the primitive cell, and didn't keep that symmetry.", "Spins are opposed in all of the Mn–Mn pairs at 2.92 Å and in none at 3.07 Å. The spins form alternating (100) layers, 2.9 Å apart.", "This is the lowest state found from 13 collinear starts. The list's distances and energies, per Mn, are from rougher runs with fewer k-points, on the structure relaxed from parallel spins. With the two compared states relaxed and with the full k-points, this state lies 89 meV per Mn below parallel spins. The list leaves out further states, from −35 up."]}}